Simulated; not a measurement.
{"formula": "Ca2NbMoO6", "space_group": "C2/m", "property": "surface energy and band edges", "of": {"face": "(1 1 -1)", "terminations": ["CaO, with CaO at 0.14 Å beneath it as cut", "O, with NbMoO2 at 0.42 Å beneath it as cut"]}, "method": {"name": "r²SCAN+U (U = 2.7 eV on Mo) on a slab, with HSE06 for the band edges that are marked so", "program": "dft", "known_error": "Magnets with a gap are untested, and on ten faces of other crystals ionisation energies were on average 0.8 eV too low in r²SCAN and 0.4 eV off in HSE06, and up to 1.7 and 1.1 too low. No slab in those tests had a U."}, "notes": ["The slab was started in the crystal's magnetic order, and no other was tried at the face.", "The band edges are the crystal's own, and leave out the face's states in the gap, which either side may hold.", "The moments are sizes, for each element's outermost atoms, however deep those lie. Each is within a sphere whose radius is about 0.4 of its atom's shortest bond, so a change in that bond at the face changes the value by that alone.", "The cut breaks 16.0 Ca–O (2.32 to 2.90 Å), 3.2 Mo–O (2.09 Å) and 3.2 Nb–O (1.98 Å) bonds per nm², for the two new faces together.", "The slab's two sides differ, so its energy and stress are their means, and any pair of numbers is in the order of the terminations.", "With a U, the d or f electrons at a face may have several states, and no other was sought.", "The slab is bare and stoichiometric. A learned potential (PET-OMat) chose its cut and starting positions, from which r²SCAN+U relaxed it, with its middle held. A reconstruction may have been missed.", "The remaining notes are on the crystal's structure and ground state.", "A non-collinear magnetic order, of which none was calculated, may be lower.", "The gap in r²SCAN+U may be too narrow, but a U on Mo or W can also open a gap in a crystal that is really a metal.", "r²SCAN+U can choose the wrong magnetic order, or give one to a crystal that really has none."], "caution": "Some of these results are doubtful; see the notes after them.", "values": {"mean_surface_energy_J_per_m2": 1.33, "ionisation_energy_eV": [3.1, 4.31], "electron_affinity_eV": [1.16, 2.37], "ionisation_energy_hse06_eV": [2.86, 4.14], "electron_affinity_hse06_eV": [1.01, 2.29], "filled_surface_states_above_valence_top_eV": 0.45, "empty_surface_states_below_conduction_bottom_eV": 0.11, "mean_tensile_surface_stress_averaged_over_directions_N_per_m": 0.4, "outer_atoms_move_out_from_slab_middle_A": [{"Ca": -0.3, "O": 0.02}, {"O": -0.03}], "moment_within_spheres_of_topmost_atoms_μB": [{"Mo": 1.63}, {"Mo": 1.57}], "their_moment_within_spheres_in_the_crystal_μB": [{"Mo": 1.65}, {"Mo": 1.65}]}, "structure": {"cell": {"a": 9.619, "b": 5.617, "c": 5.599, "beta": 125.11}, "sites": [["Ca", "4i", 0.2505, 0, 0.772], ["Nb", "2a", 0, 0, 0], ["Mo", "2d", 0, 0.5, 0.5], ["O", "4i", 0.2403, 0, 0.3474], ["O", "8j", 0.0598, 0.2451, 0.8186]], "relaxed_in": "r²SCAN+U (U = 2.7 eV on Mo)", "starting_structure": "a calculated one from the Alexandria database", "slab": {"atoms": 60, "thickness_A": 23.8, "surface_cell": {"a": 5.57, "b": 5.6, "gamma": 89.6}}}, "ground_state": {"method": "r²SCAN+U", "program": "dft", "energy_above_hull_meV_per_atom": 0, "magnetic_order": "antiferromagnetic"}, "notes_on_the_results": {"notes": ["The lowest of the face's empty states lies only 1.28 eV under the lower of the two vacuum levels. If it's on that side, it may reach well outside the face.", "The surface stress isn't converged with thickness: a thinner slab gives 0.1 N/m."]}, "run_times": {"this_property": ["The learned potential PET-OMat, first guess at the structure, which DFT may not use (20 atoms): 7 s on 4 vCPUs (AMD EPYC).", "The learned potential PET-OMat, screening and relaxations of candidate slabs, 4 runs: from 87 s (at most 96 atoms, 1 face) to 7.5 min (at most 200 atoms, 3 faces) on 16 vCPUs (AMD EPYC), summing to 17 min.", "r²SCAN+U single point, 14 runs (spin-polarised): from 19 s (20 atoms, 4×4×4 k-mesh) to 11 min (100 atoms, 12 k-points, cell with vacuum) on 16 vCPUs, summing to 35 min.", "r²SCAN+U single point (100 atoms, 60 k-points, spin-polarised, cell with vacuum): 34 min on 32 vCPUs (Intel Xeon).", "r²SCAN+U relaxation in a fixed cell, 5 runs (spin-polarised, cell with vacuum): from 97 s (40 atoms, 9 k-points, 6 steps) to 9.8 min (100 atoms, 9 k-points, 9 steps) on 16 vCPUs (Intel Xeon), summing to 25 min.", "r²SCAN+U single point with band energies, 3 runs (spin-polarised): from 13 s (20 atoms, 36 k-points, bands at 1 k-point) to 8.6 min (100 atoms, 9 k-points, bands at 20 k-points, cell with vacuum) on 16 vCPUs (Intel Xeon), summing to 13 min.", "HSE06 single point with band energies (20 atoms, 36 k-points, bands at 4 k-points, spin-polarised): 83 s on 16 vCPUs (Intel Xeon).", "PBEsol+U single point (20 atoms, 12 k-points, spin-polarised): 11 s on 4 vCPUs (AMD EPYC).", "HSE06 single point (20 atoms, 36 k-points, spin-polarised): 3.5 min on 16 vCPUs (AMD EPYC).", "HSE06 single point, 2 runs (spin-polarised, cell with vacuum): 3.0 min (40 atoms, 9 k-points) and 3.5 min (60 atoms, 4 k-points) on 16 vCPUs (Intel Xeon).", "Together these used 45 vCPU-hours.", "These runs were for 4 cuts of its faces together."]}}